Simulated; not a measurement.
{"formula": "Zr4TiNi", "space_group": "P4/mcc", "property": "a calculation that gave no result", "of": {"calculation": "magnetocrystalline anisotropy", "settings": {"functional": "r2SCAN", "self-consistent": false}}, "method": {"name": "magnetocrystalline anisotropy, for the crystal as relaxed in r²SCAN", "program": "dft"}, "caution": "The crystal's structure or ground state is in some doubt; see the notes after the results.", "structure": {"cell": {"a": 6.573, "c": 5.608}, "sites": [["Zr", "8m", 0.1795, 0.3532, 0], ["Ti", "2a", 0, 0, 0.25], ["Ni", "2c", 0.5, 0.5, 0.25]], "relaxed_in": "r²SCAN", "starting_structure": "a calculated one from the Alexandria database"}, "ground_state": {"method": "r²SCAN", "program": "dft", "energy_above_hull_meV_per_atom": 121, "magnetic_order": "ferromagnetic", "kind_of_order_is_decided_in_this_method": false}, "notes_on_the_results": {"notes": ["The anisotropy is not settled, since the spins' response to spin–orbit coupling could not be solved.", "The remaining notes are on the crystal's structure and ground state.", "The magnetic order is undecided, since a rougher run with opposed spins, which are slight within the atomic spheres, ended near or below parallel spins and wasn't followed up. DFT often gives a metal weak moments that the real one lacks, so this one's may not be real."]}, "run_times": {"this_calculation": ["r²SCAN single point with force-theorem magnetic anisotropy, stopped by an error (12 atoms, 224 k-points, spin-polarised): 62 s on 16 vCPUs (Intel Xeon)."]}}